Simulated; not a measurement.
{"formula": "Y2C2Te", "space_group": "C2/c", "property": "Bader charges", "method": {"name": "r²SCAN, with Bader's analysis of the density", "program": "our DFT code", "known_error": "In our tests on over 100 crystals, our DFT code's and VASP's mean charges of an element differed by 0.01 e in the median, and by about 0.3 e at most, in perchlorates, where our DFT code's match a calculation with all the electrons."}, "notes": ["A Bader charge is not an oxidation state: in a salt it's usually smaller, and in an alloy it also counts how the atoms share the space.", "Our own script averages the atoms' charges, and gives any maximum of the density on a bond between two like atoms of a non-metal or metalloid to those atoms.", "Electrons between the atoms, as in an electride, count as an atom's unless the density has a maximum there.", "The values leave out spin–orbit coupling."], "structure": {"cell": {"a": 14.152, "b": 4.143, "c": 7.04, "beta": 101.73}, "sites": [["Y", "8f", 0.1528, 0.1825, 0.1396], ["C", "8f", 0.2302, 0.3732, 0.5363], ["Te", "4e", 0, 0.7086, 0.25]], "relaxed_in": "r²SCAN", "starting_structure": "a calculated one from the Alexandria database"}, "values": {"mean_charges_e": {"Y": 1.84, "C": -1.15, "Te": -1.37}, "mean_basin_volumes_Å3": {"Y": 15.3, "C": 15.2, "Te": 40.0}}, "ground_state": {"method": "r²SCAN", "program": "our DFT code", "energy_above_hull_meV_per_atom": 29, "magnetic_order": "none"}, "notes_on_the_results": {"notes": ["The remaining notes are on the crystal's structure and ground state.", "The crystal lies 29 meV per atom above another structure of this formula, one from our own calculations in space group Cmcm."]}, "run_times": {"this_property": ["Our DFT code, r²SCAN single point with Bader charges (10 atoms, 432 k-points): 10 s on 16 vCPUs (AMD EPYC)."]}}